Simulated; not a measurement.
{"formula": "LiTaO3", "space_group": "Cmcm", "property": "band gap under pressure", "method": {"name": "r²SCAN, from cells of slightly less and more volume with the shape and atoms relaxed, at 0 K", "program": "dft", "known_error": "In our tests of r²SCAN on nine mostly stiff crystals without moments, the gap's dE/d ln V was on average 1.0 eV from the measured one and its dE/dP 7 meV per GPa, though a soft crystal's error per GPa can be many times that."}, "notes": ["The slopes leave out spin–orbit coupling, which can change them.", "The remaining notes are on the crystal's structure and ground state.", "In a wide-gap oxide of Ti, V, Nb, Ta, Mo or W, the gap in r²SCAN is typically 0 to 15% below the measured edge of absorption, by our tests."], "caution": "Some of these results are doubtful; see the notes after them.", "values": {"gap_slope_with_pressure_meV_per_GPa": 15.6, "gap_slope_with_log_volume_eV": -2.29, "least_direct_gap_slope_with_log_volume_eV": -2.37, "hydrostatic_bulk_modulus_GPa": 147}, "measured": ["Measured on LiTaO3 (trigonal, R3c): bulk modulus 126.36 GPa (298 K, Hill average of measured adiabatic single-crystal elastic constants).", "Measured on LiTaO3 (trigonal, R3c): bulk modulus 126.36 GPa (298 K, adiabatic, Hill average of single-crystal elastic constants)."], "structure": {"cell": {"a": 7.47, "b": 7.589, "c": 7.639}, "sites": [["Li", "4c", 0, 0.0142, 0.25], ["Li", "4c", 0, 0.4582, 0.25], ["Ta", "8d", 0.25, 0.25, 0], ["O", "8e", 0.3195, 0, 0], ["O", "8f", 0, 0.1841, 0.5613], ["O", "8g", 0.1832, 0.2344, 0.25]], "relaxed_in": "r²SCAN", "starting_structure": "a guess, made by putting other elements into another crystal's structure, and relaxing or resizing it with learned potentials"}, "ground_state": {"method": "r²SCAN", "program": "dft", "energy_above_hull_meV_per_atom": 51, "band_gap_eV": 3.18, "band_gap_with_spin_orbit_eV": 3.13, "magnetic_order": "none"}, "notes_on_the_results": {"notes": ["With 2% less and more volume (steps of 0.02 in ln V), and the shape and atoms relaxed, the pressure changes by +3.10 and −2.78 GPa, which is a bulk modulus of 147 GPa. Each 1% of volume changes a by 0.36%, b by 0.33% and c by 0.31%.", "The r²SCAN gap changes by +45 meV when squeezed and by −47 meV when stretched, so dE/d ln V is −2.29 eV and dE/dP is 15.6 meV per GPa.", "The least direct gap changes by +47 meV when squeezed and by −48 meV when stretched, so its dE/d ln V is −2.37 eV and its dE/dP is 16.1 meV per GPa.", "A small strain leads to a lower energy, so the structure may be unstable, and these results are for it with its symmetry kept.", "The remaining notes are on the crystal's structure and ground state.", "The crystal lies 51 meV per atom above another structure of this formula, a measured one (COD 2101846) in space group R3c."]}, "run_times": {"this_property": ["r²SCAN relaxation in a fixed cell, 6 runs (20 atoms, 192 k-points): from 14 s (2 steps) to 31 s (4 steps) on 16 vCPUs (Intel Xeon), summing to 1.9 min.", "r²SCAN single point with band energies, 3 runs (20 atoms, bands at 42 k-points): from 16 s to 24 s (both of those: 36 k-points) on 4 vCPUs (Intel Xeon), summing to 64 s.", "Together these used 35 vCPU-minutes."]}}